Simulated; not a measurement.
{"formula": "Mg3P2", "space_group": "P4_2/nmc", "property": "Bader charges", "method": {"name": "r²SCAN, with Bader's analysis of the density", "program": "our DFT code", "known_error": "In our tests on over 100 crystals, our DFT code's and VASP's mean charges of an element differed by 0.01 e in the median, and by about 0.3 e at most, in perchlorates, where our DFT code's match a calculation with all the electrons."}, "notes": ["A Bader charge is not an oxidation state: in a salt it's usually smaller, and in an alloy it also counts how the atoms share the space.", "Our own script averages the atoms' charges, and gives any maximum of the density on a bond between two like atoms of a non-metal or metalloid to those atoms.", "The remaining notes are on the crystal's structure and ground state.", "The gap in r²SCAN is typically 20 to 30% too narrow, by our tests."], "caution": "The crystal's structure or ground state is in some doubt; see the notes after the results.", "structure": {"origin_choice": 2, "cell": {"a": 8.485, "c": 12.095}, "sites": [["Mg", "8g", 0.25, 0.03, 0.1214], ["Mg", "8g", 0.25, 0.507, 0.3814], ["Mg", "8g", 0.25, 0.5255, 0.8582], ["P", "4c", 0.75, 0.25, 0.5026], ["P", "4d", 0.25, 0.25, 0.4794], ["P", "8f", 0.0078, 0.9922, 0.25]], "relaxed_in": "r²SCAN", "starting_structure": "a guess, made by putting other elements into another crystal's structure, and relaxing or resizing it with learned potentials"}, "values": {"mean_charges_e": {"Mg": 1.62, "P": -2.43}, "mean_basin_volumes_Å3": {"Mg": 6.7, "P": 44.3}}, "ground_state": {"method": "r²SCAN", "program": "our DFT code", "energy_above_hull_meV_per_atom": 24, "magnetic_order": "none"}, "notes_on_the_results": {"notes": ["The remaining notes are on the crystal's structure and ground state.", "The crystal lies 24 meV per atom above another structure of this formula, a measured one (COD 1011360) in space group Ia-3."]}, "run_times": {"this_property": ["Our DFT code, r²SCAN single point with Bader charges (40 atoms, 75 k-points): 26 s on 16 vCPUs (AMD EPYC)."]}}